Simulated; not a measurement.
{"series": "decomposition of an adsorbed fragment, as the crystal changes (reaction: NH₂* → NH* + H*; face: (001)-2×1; cover of the other sites: none; other atom's group: H; strain: that of growth on Si; at the two atoms of one dimer (Si–NH₂ and Si–H))", "what_changes": "the crystal", "about": "These values are gathered from the members' own records, and the series may have further members that aren't given here. A pair of members is compared in the methods that have both. The methods disagree on it if two put it in opposite orders, each by more than any stated margin, and it's otherwise too close to tell if one is within that margin. Signs are counted likewise. A percentage is null where the mean size is within the margin. Agreement between methods doesn't show that they're right.", "quantities": [{"quantity": "the barrier from the lowest earlier minimum on the surface to the saddle, in eV", "methods_and_checks": ["Plane-wave PAW DFT on slabs in the DFT code, with no zero-point terms. A learned potential proposed the structures, r²SCAN+rVV10 converged them, and any other method is a single point on those. This sort of step missed our check against measurements. Against a barrier that we estimated from the measured lifetime of SiH₃ on Si(001) and an assumed prefactor, with zero-point terms added and the lowest of our mechanisms, r²SCAN+rVV10 was 0.34 eV too low (36% of its size). On the same structures the error was 0.34 eV (37%) in HSE06-D3(BJ), 0.53 eV (56%) in rev-vdW-DF2, 0.40 eV (43%) in RPBE. RPBE has no dispersion term, so can put a state that dispersion binds, as it does a large adsorbed molecule, far too high. The methods' agreement is therefore also counted without it."], "members": [{"member": "Si", "note": "Its own record lists a doubt.", "r²SCAN+rVV10": 2.12, "HSE06-D3(BJ)": 2.37, "rev-vdW-DF2": 1.98, "RPBE": 2.04}, {"member": "Si₀.₅Ge₀.₅", "note": "Its own record lists a doubt.", "r²SCAN+rVV10": 2.0, "HSE06-D3(BJ)": 2.24, "rev-vdW-DF2": 1.84, "RPBE": 1.89}], "agreement": {"margin": 0.03, "all methods but RPBE": {"on_each_member's_sign": {"agree": 2, "disagree": 0}, "on_each_pair's_order": {"agree": 1, "disagree": 0}}, "all methods": {"on_each_member's_sign": {"agree": 2, "disagree": 0}, "on_each_pair's_order": {"agree": 1, "disagree": 0}}, "HSE06-D3(BJ) against r²SCAN+rVV10": {"on_each_member's_sign": {"agree": 2, "disagree": 0}, "on_each_pair's_order": {"agree": 1, "disagree": 0}, "mean_difference": 0.245, "mean_absolute_difference_as_percent_of_the_mean_size": 11.9, "mean_absolute_difference_in_changes_between_members_as_percent_of_their_mean_size": 8.3}, "rev-vdW-DF2 against r²SCAN+rVV10": {"on_each_member's_sign": {"agree": 2, "disagree": 0}, "on_each_pair's_order": {"agree": 1, "disagree": 0}, "mean_difference": -0.15, "mean_absolute_difference_as_percent_of_the_mean_size": 7.3, "mean_absolute_difference_in_changes_between_members_as_percent_of_their_mean_size": 16.7}, "RPBE against r²SCAN+rVV10": {"on_each_member's_sign": {"agree": 2, "disagree": 0}, "on_each_pair's_order": {"agree": 1, "disagree": 0}, "mean_difference": -0.095, "mean_absolute_difference_as_percent_of_the_mean_size": 4.6, "mean_absolute_difference_in_changes_between_members_as_percent_of_their_mean_size": 25.0}}}, {"quantity": "the largest rise on the whole way from the reactants to the products, any desorption included, in eV", "methods_and_checks": ["Plane-wave PAW DFT on slabs in the DFT code, with no zero-point terms. A learned potential proposed the structures, r²SCAN+rVV10 converged them, and any other method is a single point on those. This sort of step missed our check against measurements. Against a barrier that we estimated from the measured lifetime of SiH₃ on Si(001) and an assumed prefactor, with zero-point terms added and the lowest of our mechanisms, r²SCAN+rVV10 was 0.34 eV too low (36% of its size). On the same structures the error was 0.34 eV (37%) in HSE06-D3(BJ), 0.53 eV (56%) in rev-vdW-DF2, 0.40 eV (43%) in RPBE. RPBE has no dispersion term, so can put a state that dispersion binds, as it does a large adsorbed molecule, far too high. The methods' agreement is therefore also counted without it."], "members": [{"member": "Si", "note": "Its own record lists a doubt.", "r²SCAN+rVV10": 2.12, "HSE06-D3(BJ)": 2.37, "rev-vdW-DF2": 1.98, "RPBE": 2.04}, {"member": "Si₀.₅Ge₀.₅", "note": "Its own record lists a doubt.", "r²SCAN+rVV10": 2.0, "HSE06-D3(BJ)": 2.24, "rev-vdW-DF2": 1.84, "RPBE": 1.89}], "agreement": {"margin": 0.03, "all methods but RPBE": {"on_each_member's_sign": {"agree": 2, "disagree": 0}, "on_each_pair's_order": {"agree": 1, "disagree": 0}}, "all methods": {"on_each_member's_sign": {"agree": 2, "disagree": 0}, "on_each_pair's_order": {"agree": 1, "disagree": 0}}, "HSE06-D3(BJ) against r²SCAN+rVV10": {"on_each_member's_sign": {"agree": 2, "disagree": 0}, "on_each_pair's_order": {"agree": 1, "disagree": 0}, "mean_difference": 0.245, "mean_absolute_difference_as_percent_of_the_mean_size": 11.9, "mean_absolute_difference_in_changes_between_members_as_percent_of_their_mean_size": 8.3}, "rev-vdW-DF2 against r²SCAN+rVV10": {"on_each_member's_sign": {"agree": 2, "disagree": 0}, "on_each_pair's_order": {"agree": 1, "disagree": 0}, "mean_difference": -0.15, "mean_absolute_difference_as_percent_of_the_mean_size": 7.3, "mean_absolute_difference_in_changes_between_members_as_percent_of_their_mean_size": 16.7}, "RPBE against r²SCAN+rVV10": {"on_each_member's_sign": {"agree": 2, "disagree": 0}, "on_each_pair's_order": {"agree": 1, "disagree": 0}, "mean_difference": -0.095, "mean_absolute_difference_as_percent_of_the_mean_size": 4.6, "mean_absolute_difference_in_changes_between_members_as_percent_of_their_mean_size": 25.0}}}, {"quantity": "the reaction energy, in eV", "methods_and_checks": ["Plane-wave PAW DFT on slabs in the DFT code, with no zero-point terms. A learned potential proposed the structures, r²SCAN+rVV10 converged them, and any other method is a single point on those. This sort of step missed our check against measurements. Against a barrier that we estimated from the measured lifetime of SiH₃ on Si(001) and an assumed prefactor, with zero-point terms added and the lowest of our mechanisms, r²SCAN+rVV10 was 0.34 eV too low (36% of its size). On the same structures the error was 0.34 eV (37%) in HSE06-D3(BJ), 0.53 eV (56%) in rev-vdW-DF2, 0.40 eV (43%) in RPBE. RPBE has no dispersion term, so can put a state that dispersion binds, as it does a large adsorbed molecule, far too high. The methods' agreement is therefore also counted without it."], "members": [{"member": "Si", "note": "Its own record lists a doubt.", "r²SCAN+rVV10": -0.11, "HSE06-D3(BJ)": 0.0, "rev-vdW-DF2": -0.1, "RPBE": 0.1}, {"member": "Si₀.₅Ge₀.₅", "note": "Its own record lists a doubt.", "r²SCAN+rVV10": -0.21, "HSE06-D3(BJ)": -0.09, "rev-vdW-DF2": -0.18, "RPBE": 0.02}], "agreement": {"margin": 0.03, "all methods but RPBE": {"on_each_member's_sign": {"agree": 1, "disagree": 0, "too_close_to_tell": 1}, "on_each_pair's_order": {"agree": 1, "disagree": 0}}, "all methods": {"on_each_member's_sign": {"agree": 0, "disagree": 1, "too_close_to_tell": 1}, "on_each_pair's_order": {"agree": 1, "disagree": 0}}, "HSE06-D3(BJ) against r²SCAN+rVV10": {"on_each_member's_sign": {"agree": 1, "disagree": 0, "too_close_to_tell": 1}, "on_each_pair's_order": {"agree": 1, "disagree": 0}, "mean_difference": 0.115, "mean_absolute_difference_as_percent_of_the_mean_size": 71.9, "mean_absolute_difference_in_changes_between_members_as_percent_of_their_mean_size": 10.0}, "rev-vdW-DF2 against r²SCAN+rVV10": {"on_each_member's_sign": {"agree": 2, "disagree": 0}, "on_each_pair's_order": {"agree": 1, "disagree": 0}, "mean_difference": 0.02, "mean_absolute_difference_as_percent_of_the_mean_size": 12.5, "mean_absolute_difference_in_changes_between_members_as_percent_of_their_mean_size": 20.0}, "RPBE against r²SCAN+rVV10": {"on_each_member's_sign": {"agree": 0, "disagree": 1, "too_close_to_tell": 1}, "on_each_pair's_order": {"agree": 1, "disagree": 0}, "mean_difference": 0.22, "mean_absolute_difference_as_percent_of_the_mean_size": 137.5, "mean_absolute_difference_in_changes_between_members_as_percent_of_their_mean_size": 20.0}}}]}